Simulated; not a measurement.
{"formula": "CsMnBr3", "space_group": "P6_3/mmc", "property": "the elastic constants, and the bulk, shear and Young's moduli", "method": {"name": "small strains, starting from the crystal as relaxed in optB86b-vdW", "program": "VASP 6.6.1", "run_in": "optB86b-vdW", "as_run": ["VASP strained the relaxed crystal, in optB86b-vdW."], "in_general": "The cell is strained slightly along each independent direction, its atoms are relaxed, and the elastic constants are read from the stresses, in the ground state's own method and magnetic order. The moduli are Hill's means for a dense polycrystal at 0 K. They say how a perfect crystal gives at first, and nothing of when it yields or breaks. Our DFT code, VASP or ABINIT gives the forces and stresses, and our own scripts fit the constants to them. Outside our DFT code they also relax the atoms, and they correct VASP's stress for its cutoff."}, "notes": ["VASP strained the relaxed crystal, in optB86b-vdW."], "structure": {"cell": {"a": 7.559, "c": 6.354}, "sites": [["Cs", "2c", "1/3", "2/3", 0.25], ["Mn", "2a", 0, 0, 0], ["Br", "6h", 0.836, 0.672, 0.25]], "relaxed_in": "optB86b-vdW", "starting_structure": "a measured one from the Crystallography Open Database"}, "values": {"bulk_modulus_in_GPa": 18, "shear_modulus_in_GPa": 9, "Young's_modulus_in_GPa": 22}, "notes_on_the_results": {"notes": ["Elastic constants in GPa (atoms relaxed under strains of about 1%, x along a and y in the plane of a and b): C₁₁ = 32.8, C₁₂ = 11.3, C₁₃ = 7.5, C₃₃ = 42.9, C₄₄ = 4.8.", "A polycrystal, by Hill's mean: bulk modulus 17.9 GPa, shear modulus 8.5 GPa, Young's modulus 22.1 GPa, Poisson's ratio 0.29."]}, "run_times": {"this_calculation": ["The learned potential PET-OMat, finite-difference Hessian to precondition DFT's relaxation, 5 runs (10 atoms): 8 to 9 s each on 4 vCPUs (Intel Xeon), summing to 42 s.", "VASP, optB86b-vdW relaxation in a fixed cell for the elastic constants, 5 runs (10 atoms, 80 k-points, spin-polarised): from 2.9 min (2 steps) to 7.7 min (3 steps) on 16 vCPUs, summing to 25 min.", "Together these used 6.6 vCPU-hours."]}}